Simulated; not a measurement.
{"series": "Permittivity and gap: perovskite CaTiO₃, as a (001) film clamped to the lattice of an electrode", "what_changes": "the electrode", "about": "These values are gathered from the members' own records, and the series may have further members that aren't given here. A pair of members is compared in the methods that have both. The methods disagree on it if two put it in opposite orders, each by more than any stated margin, and it's otherwise too close to tell if one is within that margin. Signs are counted likewise. A percentage is null where the mean size is within the margin. Agreement between methods doesn't show that they're right.", "quantities": [{"quantity": "1000 over the static permittivity normal to the film", "methods_and_checks": ["DFT in VASP at 0 K, in small ordered cells, from structures that the learned potential PET-MAD proposed. Each functional has its own relaxations. A ferroelectric cell's permittivity is that of one frozen domain. So a dopant or strain that makes it more polar can lower it here, and yet raise it at room temperature, by bringing the Curie point nearer. No such permittivity has a check against measurements. Of the checks against measurements that bear on such cells, r²SCAN+rVV10 passed 2 and missed 3, as the members' records say. Undoped CaTiO₃'s permittivity in r²SCAN+rVV10 is about 290 to 590 along its axes, against a measured 170 at room temperature (quoted by Železný and others)."], "members": [{"member": "LaNiO₃", "note": "Its own record lists a doubt.", "r²SCAN+rVV10": 1.7, "LDA": 4.4}, {"member": "SrMoO₃", "note": "By formal charges, its ions' shifts give a polarisation in µC/cm² of 30.4 in r²SCAN+rVV10, 31.2 in PBEsol and 28.4 in the LDA. Its own record lists a doubt.", "r²SCAN+rVV10": 22.4, "LDA": 23.2}, {"member": "SrRuO₃", "note": "By formal charges, its ions' shifts give a polarisation in µC/cm² of 22.9 in r²SCAN+rVV10, 23.6 in PBEsol and 19.6 in the LDA. Its own record lists a doubt.", "r²SCAN+rVV10": 15.9, "LDA": 16.5}, {"member": "SrVO₃", "note": "Its own record lists a doubt.", "r²SCAN+rVV10": 2.6, "LDA": 5.8}], "agreement": {"margin": 0.4, "all methods": {"on_each_member's_sign": {"agree": 3, "disagree": 0, "too_close_to_tell": 1}, "on_each_pair's_order": {"agree": 6, "disagree": 0}}, "LDA against r²SCAN+rVV10": {"on_each_member's_sign": {"agree": 4, "disagree": 0}, "on_each_pair's_order": {"agree": 6, "disagree": 0}, "mean_difference": 1.83, "mean_absolute_difference_as_percent_of_the_mean_size": 17.1, "mean_absolute_difference_in_changes_between_members_as_percent_of_their_mean_size": 12.9}}}, {"quantity": "1000 over the mean static permittivity"}, {"quantity": "the permittivity between fields of ±1 MV/cm normal to the film", "methods_and_checks": ["DFT in VASP at 0 K, in small ordered cells, from structures that the learned potential PET-MAD proposed. Each functional has its own relaxations. Of the checks against measurements that bear on such cells, r²SCAN+rVV10 passed none and missed 1, as the members' records say."], "members": [{"member": "LaNiO₃", "note": "Its own record lists a doubt.", "r²SCAN+rVV10": 192.0, "LDA": 154.0}, {"member": "SrMoO₃", "note": "Its own record lists a doubt.", "r²SCAN+rVV10": 44.4, "LDA": 43.0}, {"member": "SrRuO₃", "note": "Its own record lists a doubt.", "r²SCAN+rVV10": 62.2, "LDA": 59.9}, {"member": "SrVO₃", "note": "Its own record lists a doubt.", "r²SCAN+rVV10": 178.0, "LDA": 135.0}], "agreement": {"margin": 4.6, "all methods": {"on_each_member's_sign": {"agree": 4, "disagree": 0}, "on_each_pair's_order": {"agree": 6, "disagree": 0}}, "LDA against r²SCAN+rVV10": {"on_each_member's_sign": {"agree": 4, "disagree": 0}, "on_each_pair's_order": {"agree": 6, "disagree": 0}, "mean_difference": -21.2, "mean_absolute_difference_as_percent_of_the_mean_size": 17.8, "mean_absolute_difference_in_changes_between_members_as_percent_of_their_mean_size": 28.7}}}, {"quantity": "the gap, in eV", "methods_and_checks": ["DFT in VASP at 0 K, in small ordered cells, from structures that the learned potential PET-MAD proposed. Each functional has its own relaxations, but for the hybrids and any G₀W₀, which are on the r²SCAN+rVV10 structures. Of the checks against measurements that bear on such cells, HSE06 passed 1 and missed none, as the members' records say."], "members": [{"member": "LaNiO₃", "note": "Its own record lists a doubt.", "r²SCAN+rVV10": 2.84, "LDA": 2.42, "HSE06": 3.97, "dielectric-dependent hybrid": 3.87}, {"member": "SrMoO₃", "note": "Its own record lists a doubt.", "r²SCAN+rVV10": 3.3, "LDA": 2.86, "HSE06": 4.48, "dielectric-dependent hybrid": 4.6}, {"member": "SrRuO₃", "note": "Its own record lists a doubt.", "r²SCAN+rVV10": 3.15, "LDA": 2.7, "HSE06": 4.32, "dielectric-dependent hybrid": 4.35}, {"member": "SrVO₃", "note": "Its own record lists a doubt.", "r²SCAN+rVV10": 2.83, "LDA": 2.41, "HSE06": 3.96, "dielectric-dependent hybrid": 3.86}], "agreement": {"margin": 0.02, "all methods": {"on_each_member's_sign": {"agree": 4, "disagree": 0}, "on_each_pair's_order": {"agree": 5, "disagree": 0, "too_close_to_tell": 1}}, "LDA against r²SCAN+rVV10": {"on_each_member's_sign": {"agree": 4, "disagree": 0}, "on_each_pair's_order": {"agree": 5, "disagree": 0, "too_close_to_tell": 1}, "mean_difference": -0.432, "mean_absolute_difference_as_percent_of_the_mean_size": 14.3, "mean_absolute_difference_in_changes_between_members_as_percent_of_their_mean_size": 6.4}, "HSE06 against r²SCAN+rVV10": {"on_each_member's_sign": {"agree": 4, "disagree": 0}, "on_each_pair's_order": {"agree": 5, "disagree": 0, "too_close_to_tell": 1}, "mean_difference": 1.15, "mean_absolute_difference_as_percent_of_the_mean_size": 38.0, "mean_absolute_difference_in_changes_between_members_as_percent_of_their_mean_size": 11.0}, "dielectric-dependent hybrid against r²SCAN+rVV10": {"on_each_member's_sign": {"agree": 4, "disagree": 0}, "on_each_pair's_order": {"agree": 5, "disagree": 0, "too_close_to_tell": 1}, "mean_difference": 1.14, "mean_absolute_difference_as_percent_of_the_mean_size": 37.6, "mean_absolute_difference_in_changes_between_members_as_percent_of_their_mean_size": 57.0}}}]}